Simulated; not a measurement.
{"formula": "Sr2GaNbO6", "space_group": "Fm-3m", "property": "refractive index and optical absorption", "method": {"name": "r²SCAN by independent particles, moved to HSE06's gap, without excitons, local fields, phonons or spin–orbit coupling", "program": "dft", "known_error": "In our tests on 54 crystals with direct gaps over 1.2 eV, it missed the refractive index measured below the gap by 3% on average, while Abbe numbers were about a quarter too high, and absorption near the edge was often only half the measured."}, "notes": ["The onsets share the error of HSE06's gap. In our tests on 35 oxides of early transition metals to which it gave over 4 eV, HSE06's gap was always wider than the measured one, mostly an edge of absorption, by 1.0 eV on average.", "The remaining notes are on the crystal's structure and ground state.", "In a wide-gap oxide of Ti, V, Nb, Ta, Mo or W, the gap in r²SCAN is typically 0 to 15% below the measured edge of absorption, by our tests."], "structure": {"cell": {"a": 7.893}, "sites": [["Sr", "8c", 0.25, 0.25, 0.25], ["Ga", "4a", 0, 0, 0], ["Nb", "4b", 0.5, 0.5, 0.5], ["O", "24e", 0.2497, 0, 0]], "relaxed_in": "r²SCAN", "starting_structure": "a calculated one from the Materials Project"}, "values": {"refractive_index_at_long_wavelengths": 2.05, "electronic_permittivity": 4.19, "refractive_index_at_589_nm": 2.09, "abbe_number": 32, "onset_of_direct_absorption_at_1_per_μm_eV": 5.02, "onset_above_band_gap_eV": 0.16, "onset_of_direct_absorption_at_10_per_μm_eV": 5.52, "direct_absorption_at_589_nm_per_μm": 0, "efficiency_of_an_ideal_solar_cell_0.5_μm_thick_by_direct_absorption_percent": 0.0}, "ground_state": {"method": "r²SCAN", "program": "dft", "energy_above_hull_meV_per_atom": 0, "magnetic_order": "none"}, "notes_on_the_results": {"notes": ["Every transition is moved up by 1.05 eV, which makes the least direct gap 4.86 eV, as in HSE06. That is also its band gap.", "The transition across r²SCAN's least direct gap, at Γ, is forbidden or nearly so: its Kane energy 2|p|²/m is under 0.01 eV. The first transition at that point whose mean Kane energy is 1 eV or more lies 0.64 eV higher.", "Up to 12 eV, the mean ε₂, smoothed by 0.1 eV, has peaks of 6.5 at 5.9 eV, 4.6 at 8.7 eV, 5.1 at 10.2 eV and 5.4 at 11.4 eV."]}, "run_times": {"this_property": ["HSE06 single point (10 atoms, 4×4×4 k-mesh): 8 s on 16 vCPUs (AMD EPYC).", "r²SCAN single point with independent-particle optics (10 atoms, 5×5×5 k-mesh, 85 bands, k·p interpolation between the k-points): 21 s on 4 vCPUs (AMD EPYC).", "r²SCAN single point with independent-particle optics (10 atoms, 5×5×5 k-mesh, 1 k-point for the optics, 33 empty bands): 6 s on 4 vCPUs (AMD EPYC).", "Together these used 3.9 vCPU-minutes."]}}